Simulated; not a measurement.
{"formula": "La4Zn3Sb8", "space_group": "I-42m", "property": "Mössbauer parameters", "of": {"nucleus": "121Sb"}, "method": {"name": "r²SCAN+rVV10", "program": "dft", "known_error": "In our tests its isomer shifts missed 16 measured ones by 0.5 mm/s on average, and its quadrupole couplings missed 83 measured ones of various elements, three of them Sb's, by 10% in the median."}, "notes": ["The parameters are for atoms at rest. Velocities are for the γ ray of 37.13 keV. The coupling is eQVzz, for the ground level's tabulated quadrupole moment Q of −543 mb (Stone, IAEA, INDC(NDS)-0833, 2021). A site's number counts its element's sites in the structure's order.", "The isomer shift is against InSb, from the density at the nucleus by a straight line that is fitted to the measured shifts of 16 sites. In our tests that line put InSb itself at +0.47 mm/s, and not at zero. How well it ranks similar crystals hasn't been tested.", "Spin–orbit coupling is left out, which can move the gradients at and beside Sb. In our tests it moved some heavy elements' by next to nothing, and Bi's in Bi₂Se₃ by over half."], "structure": {"cell": {"a": 6.244, "c": 20.995}, "sites": [["La", "8i", 0.2468, 0.2468, 0.1308], ["Zn", "2a", 0, 0, 0], ["Zn", "4c", 0, 0.5, 0], ["Sb", "4d", 0, 0.5, 0.25], ["Sb", "4e", 0, 0, 0.2507], ["Sb", "8i", 0.2467, 0.2467, 0.4245]], "relaxed_in": "r²SCAN+rVV10", "starting_structure": "a calculated one, made by putting other elements into a structure from the Materials Project or the Crystallography Open Database and relaxing it with the learned potential PET-OMat"}, "values": {"sites": {"Sb1": {"isomer_shift_mm_per_s": -0.93, "quadrupole_coupling_mm_per_s": 15.34, "Vzz_1e21_V_per_m2": -35.0, "asymmetry": 0, "Vzz_axis": "along c"}, "Sb2": {"isomer_shift_mm_per_s": -0.96, "quadrupole_coupling_mm_per_s": 16.08, "Vzz_1e21_V_per_m2": -36.7, "asymmetry": 0.03, "Vzz_axis": "along c"}, "Sb3": {"isomer_shift_mm_per_s": 0.83, "quadrupole_coupling_mm_per_s": 5.37, "Vzz_1e21_V_per_m2": -12.2, "asymmetry": 0.27, "Vzz_axis": "at 75° to its shortest bond (to Zn)"}}, "mean_isomer_shift_mm_per_s": -0.06}, "ground_state": {"method": "r²SCAN+rVV10", "program": "dft", "energy_above_hull_meV_per_atom": 0, "magnetic_order": "none"}, "notes_on_the_results": {"notes": ["By Löwdin's projections, Sb1's valence shell holds 1.65 s and 3.39 p electrons, of which the p orbital along the axis of Vzz holds 1.36 electrons, and the two across it 1.02 each on average; Sb2's valence shell holds 1.65 s and 3.40 p electrons, of which the p orbital along the axis of Vzz holds 1.37 electrons, and the two across it 1.01 each on average; Sb3's valence shell holds 1.64 s and 4.09 p electrons, of which the p orbital along the axis of Vzz holds 1.39 electrons, and the two across it 1.35 each on average. These counts move charge from anions to cations, so they compare only between sites with like neighbours, and to about 0.03 electron. In our tests such counts followed large changes of a gradient, but not always those of about 10%. In a few test crystals an s electron was worth about −19 mm/s of shift, and a p electron +1."]}, "run_times": {"this_property": ["r²SCAN+rVV10 single point with electric field gradients, 2 runs (15 atoms): 26 s (243 k-points) and 47 s (512 k-points) on 16 vCPUs (AMD EPYC).", "r²SCAN+rVV10 single point (15 atoms, 243 k-points): 35 s on 16 vCPUs (AMD EPYC).", "Together these used 29 vCPU-minutes."]}}